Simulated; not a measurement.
{"title": "N in place of Si, by its depth in H-covered Si(001)-2×1, strained by +3.0% in its plane", "sort": "surface segregation", "process": "epitaxy on Si from the vapour, or its doping, pretreatment or contamination", "equation": "N (deep) + Si (shallow) → N (shallow) + Si (deep)", "surface": "H-covered Si(001)-2×1, strained by +3.0% in its plane: rows of dimers, eight to a cell. Each dangling bond bears H.", "series": [{"series": "surface segregation, as the dopant changes (crystal: Si; face: (001)-2×1; cover: H; strain: strained by +3.0% in its plane)", "what_changes": "the dopant", "here": "N"}, {"series": "surface segregation, as the strain changes (dopant: N; crystal: Si; face: (001)-2×1; cover: H)", "what_changes": "the strain", "here": "strained by +3.0% in its plane"}, {"series": "surface segregation, as the cover changes (dopant: N; crystal: Si; face: (001)-2×1; strain: strained by +3.0% in its plane)", "what_changes": "the cover", "here": "H"}], "method": {"slab": "The slab has 14 atomic layers, and was built, before its strain, at the bulk's r²SCAN+rVV10 lattice constants. Its lowest two layers are held, as is the underside's ending of H. The top's reconstruction and cover were chosen, and weren't tested against others. The dopant was relaxed from the lattice's sites, and from those with four neighbours in the lattice also with one bond stretched. No other form, such as an interstitial, was searched for. For this record DFT relaxed all but the 64 held atoms of the slab's 272 (Si₂₂₃NH₄₈), in a periodic cell of 15.84 by 15.84 Å at 90° (2.51 nm²) that is 32.5 Å high.", "dft": "Plane-wave PAW DFT in our DFT code, with a cutoff of 510 eV (around which the plane waves fade out), the single k-point (0.25, 0.25), Gaussian smearing of 0.02 eV and a dipole correction. Each gas is one molecule in a box, at the same cutoff. Structures were converged on r²SCAN+rVV10's own forces, to 0.03 eV/Å unless a doubt says otherwise, by our optimiser, in which a learned potential only chooses the next point. Each energy is then a single point with a search for lower electronic states, magnetic ones included. The values in HSE06-D3(BJ), rev-vdW-DF2 and RPBE are such single points on r²SCAN+rVV10's structures, and not those methods' own minima or saddles. RPBE has no dispersion term, so can put a state that dispersion binds, as it does a large adsorbed molecule, far too high.", "search": "Each slab was relaxed by DFT from the built lattice, with no search for rebuilt forms, so a lower form may exist. DFT also began from forms that like cases had found.", "warnings": "The optimiser's points go through the program's interface for dynamics, which can warn of a trajectory's energy whenever the search jumps to an unrelated structure. A real change of electronic state at a given structure shows against its single point, and is then listed as a doubt."}, "known_errors": ["This sort of step missed our check against measurements. Against 6 measured segregation enthalpies on Si(001) and Ge(001), r²SCAN+rVV10 was off by 0.29 eV on average (53% of their mean size), and too low in 4. On the same structures the error was 0.30 eV (53%) in HSE06-D3(BJ), 0.26 eV (47%) in rev-vdW-DF2, 0.28 eV (51%) in RPBE. Of 9 differences over 0.3 eV between those cases, r²SCAN+rVV10 had the right sign in 8, and was off by 0.39 eV (72%) on average. The references are all one laboratory's, from growth that may not have reached equilibrium, and no compound was checked.", "On our structures, mostly of non-metals, VASP's single points repeated 133 of r²SCAN+rVV10's barriers to 0.008 eV on average (1% of their mean size), and 159 reaction energies to 0.012 eV (1%). A finer k-mesh moved such values by under 0.01 eV on average (under 1%), and by 0.17 eV at most.", "Segregation energies can depend more on the k-mesh than that average, where the dopant gives a carrier. A dopant can also give its carrier to the surface's own states, and its energy then needn't have levelled off by the deep reference's layer.", "Energies are electronic ones, extrapolated to no smearing, with no zero-point, thermal or entropy terms and no spin–orbit coupling. They hold for this slab and coverage, and the slab's size wasn't varied for this case."], "doubts": ["Some of these results are doubtful; see the notes after them."], "values": [{"quantity": "segregation energy to the top atomic layer", "definition": "The neutral slab's energy with the N atom there, less that with it in the ninth atomic layer, so it's negative where the shallower site is favoured. There is one N atom to 251 Å² of the face, so neither state is the dilute bulk's. In a covered site the N atom starts bonded to that site's H.", "eV": {"r²SCAN+rVV10": -1.32, "HSE06-D3(BJ)": -1.43, "rev-vdW-DF2": -1.15, "RPBE": -1.24}, "agreement": "The slab's 3 methods with dispersion agree on the sign, and span 0.28 eV, or 21% of r²SCAN+rVV10's value. RPBE, without dispersion, has the same sign as r²SCAN+rVV10."}, {"quantity": "segregation energy to the second atomic layer", "definition": "As for the value before, at this site.", "eV": {"r²SCAN+rVV10": -1.1, "HSE06-D3(BJ)": -1.16, "rev-vdW-DF2": -0.98, "RPBE": -1.0}, "agreement": "The slab's 3 methods with dispersion agree on the sign, and span 0.18 eV, or 16% of r²SCAN+rVV10's value. RPBE, without dispersion, has the same sign as r²SCAN+rVV10."}, {"quantity": "segregation energy to the third atomic layer (between the dimer rows)", "definition": "As for the value before, at this site.", "eV": {"r²SCAN+rVV10": 0.28, "HSE06-D3(BJ)": 0.29, "rev-vdW-DF2": 0.27, "RPBE": 0.22}, "agreement": "The slab's 3 methods with dispersion agree on the sign, and span 0.02 eV, or 7% of r²SCAN+rVV10's value. RPBE, without dispersion, has the same sign as r²SCAN+rVV10."}, {"quantity": "segregation energy to the third atomic layer (under a dimer row)", "definition": "As for the value before, at this site.", "eV": {"r²SCAN+rVV10": -0.61, "HSE06-D3(BJ)": -0.57, "rev-vdW-DF2": -0.51, "RPBE": -0.53}, "agreement": "The slab's 3 methods with dispersion agree on the sign, and span 0.10 eV, or 16% of r²SCAN+rVV10's value. RPBE, without dispersion, has the same sign as r²SCAN+rVV10."}, {"quantity": "segregation energy to the fourth atomic layer (between the dimer rows)", "definition": "As for the value before, at this site.", "eV": {"r²SCAN+rVV10": 0.23, "HSE06-D3(BJ)": 0.27, "rev-vdW-DF2": 0.23, "RPBE": 0.19}, "agreement": "The slab's 3 methods with dispersion agree on the sign, and span 0.04 eV, or 17% of r²SCAN+rVV10's value. RPBE, without dispersion, has the same sign as r²SCAN+rVV10."}, {"quantity": "segregation energy to the fourth atomic layer (under a dimer row)", "definition": "As for the value before, at this site.", "eV": {"r²SCAN+rVV10": -0.3, "HSE06-D3(BJ)": -0.32, "rev-vdW-DF2": -0.28, "RPBE": -0.26}, "agreement": "The slab's 3 methods with dispersion agree on the sign, and span 0.04 eV, or 13% of r²SCAN+rVV10's value. RPBE, without dispersion, has the same sign as r²SCAN+rVV10."}, {"quantity": "segregation energy to the sixth atomic layer", "definition": "As for the value before, at this site.", "eV": {"r²SCAN+rVV10": -0.15, "HSE06-D3(BJ)": -0.16, "rev-vdW-DF2": -0.13, "RPBE": -0.12}, "agreement": "The slab's 3 methods with dispersion agree on the sign, and span 0.03 eV, or 20% of r²SCAN+rVV10's value. RPBE, without dispersion, has the same sign as r²SCAN+rVV10."}, {"quantity": "segregation energy to the top atomic layer, with that site's H gone to the gas as ½ H₂", "definition": "The energy of the slab with a bare N atom in its top layer and of half a H₂ molecule, less that of the wholly covered slab with the N atom in the ninth atomic layer.", "eV": {"r²SCAN+rVV10": -1.24, "HSE06-D3(BJ)": -1.24, "rev-vdW-DF2": -1.27, "RPBE": -1.39}, "agreement": "The slab's 3 methods with dispersion agree on the sign, and span 0.03 eV, or 2% of r²SCAN+rVV10's value. RPBE, without dispersion, has the same sign as r²SCAN+rVV10."}], "notes": ["HSE06-D3(BJ)'s values are less sure, since the program warned of the state “N in the top atomic layer” and the state “N in the third atomic layer (between the dimer rows)” (dispersion reference change)."], "states": {"about": "All of these are r²SCAN+rVV10's, unless a key names another method. An atom's number is its place in the cell, and a bonded neighbour is any atom within about 1.3 times the sum of the covalent radii, which at a saddle can be a mere contact. Bader's charges are left out where their basins were doubtful, and on a slab with covalent bonds between like atoms, where their signs can mislead. Löwdin's are on another scale, and are too positive by the electrons that their orbitals miss, as their mean shows. Atoms' moments are Hirshfeld's. A slab's gap and edges are those of the whole thin slab at its k-points, surface states and underside included, so they aren't the material's own. Those points omit Γ, so they can overstate even the slab's gap, and serve only to compare states. Where a molecule has no bound empty level, its LUMO is a state of its box. The dipole is the whole cell's, and is positive where its positive end is on top.", "each": [{"state": "N in the top atomic layer", "formula": "Si₂₂₃NH₄₈", "forms_relaxed_by_dft": 3, "bonded_neighbours_Å": {"N11": "H271 1.02, Si23 1.78, Si12 1.79"}, "loewdin_charges_e": {"N11": -0.87, "mean of all atoms": 0.04}, "moments_muB": {"cell": 1.0, "Si27": 0.52}, "gap_eV": {"r²SCAN+rVV10": 0.88, "HSE06-D3(BJ)": 1.23}, "band_edges_from_the_vacuum_eV": {"r²SCAN+rVV10": {"highest_filled": -4.78, "lowest_empty": -3.9}, "HSE06-D3(BJ)": {"highest_filled": -4.95, "lowest_empty": -3.71}}, "dipole_e_Å": 0.22, "positions_Å": "N11 9.07 7.31 23.83; Si12 10.81 7.69 23.95; Si23 8.31 5.98 22.92; H271 8.54 7.70 24.61"}, {"state": "N in the second atomic layer", "formula": "Si₂₂₃NH₄₈", "forms_relaxed_by_dft": 2, "bonded_neighbours_Å": {"N23": "Si39 1.79, Si11 1.81, Si7 1.81"}, "loewdin_charges_e": {"N23": -0.89, "mean of all atoms": 0.04}, "moments_muB": {"cell": 1.0, "Si38": 0.53}, "gap_eV": {"r²SCAN+rVV10": 0.85, "HSE06-D3(BJ)": 1.23}, "band_edges_from_the_vacuum_eV": {"r²SCAN+rVV10": {"highest_filled": -4.82, "lowest_empty": -3.97}, "HSE06-D3(BJ)": {"highest_filled": -4.99, "lowest_empty": -3.76}}, "dipole_e_Å": 0.17, "positions_Å": "Si7 8.86 4.38 23.80; Si11 8.86 7.50 23.80; N23 8.79 5.94 22.89; Si39 9.98 5.94 21.55"}, {"state": "N in the third atomic layer (between the dimer rows)", "formula": "Si₂₂₃NH₄₈", "forms_relaxed_by_dft": 2, "bonded_neighbours_Å": {"N38": "Si22 1.84, Si54 1.86, Si58 1.86"}, "loewdin_charges_e": {"N38": -0.86, "mean of all atoms": 0.04}, "moments_muB": {"cell": 1.0, "Si23": 0.55}, "gap_eV": {"r²SCAN+rVV10": 0.89, "HSE06-D3(BJ)": 1.3}, "band_edges_from_the_vacuum_eV": {"r²SCAN+rVV10": {"highest_filled": -4.98, "lowest_empty": -4.09}, "HSE06-D3(BJ)": {"highest_filled": -5.2, "lowest_empty": -3.9}}, "dipole_e_Å": 0.13, "positions_Å": "Si22 3.98 5.94 22.37; N38 5.42 5.94 21.21; Si54 5.80 4.31 20.40; Si58 5.80 7.57 20.40"}, {"state": "N in the third atomic layer (under a dimer row)", "formula": "Si₂₂₃NH₄₈", "forms_relaxed_by_dft": 2, "bonded_neighbours_Å": {"N39": "Si24 1.81, Si55 1.84, Si59 1.84"}, "loewdin_charges_e": {"N39": -0.88, "mean of all atoms": 0.04}, "moments_muB": {"cell": 1.0, "Si23": 0.59}, "gap_eV": {"r²SCAN+rVV10": 0.89, "HSE06-D3(BJ)": 1.27}, "band_edges_from_the_vacuum_eV": {"r²SCAN+rVV10": {"highest_filled": -4.95, "lowest_empty": -4.06}, "HSE06-D3(BJ)": {"highest_filled": -5.12, "lowest_empty": -3.85}}, "dipole_e_Å": 0.13, "positions_Å": "Si24 11.47 5.94 22.37; N39 10.30 5.94 20.99; Si55 9.99 4.31 20.19; Si59 9.99 7.56 20.19"}, {"state": "N in the fourth atomic layer (between the dimer rows)", "formula": "Si₂₂₃NH₄₈", "forms_relaxed_by_dft": 2, "bonded_neighbours_Å": {"N58": "Si42 1.84, Si75 1.87, Si74 1.87"}, "loewdin_charges_e": {"N58": -0.86, "mean of all atoms": 0.04}, "moments_muB": {"cell": 1.0, "Si38": 0.54}, "gap_eV": {"r²SCAN+rVV10": 0.93, "HSE06-D3(BJ)": 1.31}, "band_edges_from_the_vacuum_eV": {"r²SCAN+rVV10": {"highest_filled": -4.98, "lowest_empty": -4.06}, "HSE06-D3(BJ)": {"highest_filled": -5.17, "lowest_empty": -3.85}}, "dipole_e_Å": 0.13, "positions_Å": "Si42 5.94 9.66 21.25; N58 5.94 8.41 19.89; Si74 4.35 8.05 18.99; Si75 7.53 8.05 18.99"}, {"state": "N in the fourth atomic layer (under a dimer row)", "formula": "Si₂₂₃NH₄₈", "forms_relaxed_by_dft": 2, "bonded_neighbours_Å": {"N59": "Si39 1.82, Si76 1.86, Si75 1.86"}, "loewdin_charges_e": {"N59": -0.86, "mean of all atoms": 0.04}, "moments_muB": {"cell": 1.0, "Si43": 0.47}, "gap_eV": {"r²SCAN+rVV10": 0.9, "HSE06-D3(BJ)": 1.25}, "band_edges_from_the_vacuum_eV": {"r²SCAN+rVV10": {"highest_filled": -4.95, "lowest_empty": -4.05}, "HSE06-D3(BJ)": {"highest_filled": -5.1, "lowest_empty": -3.85}}, "dipole_e_Å": 0.14, "positions_Å": "Si39 9.90 6.14 21.04; N59 9.90 7.47 19.80; Si75 8.25 7.82 19.02; Si76 11.55 7.82 19.02"}, {"state": "N in the sixth atomic layer", "formula": "Si₂₂₃NH₄₈", "forms_relaxed_by_dft": 2, "bonded_neighbours_Å": {"N87": "Si102 1.83, Si75 1.86, Si71 1.86"}, "loewdin_charges_e": {"N87": -0.86, "mean of all atoms": 0.04}, "moments_muB": {"cell": 1.0, "Si103": 0.49}, "gap_eV": {"r²SCAN+rVV10": 0.8, "HSE06-D3(BJ)": 1.15}, "band_edges_from_the_vacuum_eV": {"r²SCAN+rVV10": {"highest_filled": -4.89, "lowest_empty": -4.09}, "HSE06-D3(BJ)": {"highest_filled": -5.04, "lowest_empty": -3.9}}, "dipole_e_Å": 0.14, "positions_Å": "Si71 7.69 4.33 18.72; Si75 7.69 7.55 18.72; N87 7.32 5.94 17.87; Si102 6.08 5.94 16.53"}, {"state": "N in the ninth atomic layer", "formula": "Si₂₂₃NH₄₈", "forms_relaxed_by_dft": 2, "bonded_neighbours_Å": {"N139": "Si122 1.84, Si151 1.87, Si155 1.87"}, "loewdin_charges_e": {"N139": -0.86, "mean of all atoms": 0.04}, "moments_muB": {"cell": 1.0, "Si123": 0.48}, "gap_eV": {"r²SCAN+rVV10": 0.79, "HSE06-D3(BJ)": 1.13}, "band_edges_from_the_vacuum_eV": {"r²SCAN+rVV10": {"highest_filled": -4.88, "lowest_empty": -4.09}, "HSE06-D3(BJ)": {"highest_filled": -5.02, "lowest_empty": -3.89}}, "dipole_e_Å": 0.15, "positions_Å": "Si122 6.17 7.92 14.53; N139 7.45 7.92 13.21; Si151 7.80 6.29 12.37; Si155 7.80 9.55 12.37"}, {"state": "N in the top atomic layer, without that site's H", "formula": "Si₂₂₃NH₄₇", "forms_relaxed_by_dft": 1, "bonded_neighbours_Å": {"N11": "Si12 1.83, Si23 1.84, Si27 1.84"}, "loewdin_charges_e": {"N11": -0.88, "mean of all atoms": 0.04}, "gap_eV": {"r²SCAN+rVV10": 1.04, "HSE06-D3(BJ)": 1.47}, "band_edges_from_the_vacuum_eV": {"r²SCAN+rVV10": {"highest_filled": -5.0, "lowest_empty": -3.96}, "HSE06-D3(BJ)": {"highest_filled": -5.22, "lowest_empty": -3.75}}, "dipole_e_Å": 0.12, "positions_Å": "N11 8.78 7.92 23.37; Si12 10.56 7.92 23.82; Si23 8.18 6.27 22.82; Si27 8.18 9.56 22.82"}, {"state": "H₂ in the gas", "formula": "H₂", "bonded_neighbours_Å": {"H1": "H2 0.74"}, "loewdin_charges_e": {"H1": 0.04, "mean of all atoms": 0.04}, "homo_lumo_gap_eV": {"r²SCAN+rVV10": 10.91, "HSE06-D3(BJ)": 11.48}}]}, "notes_on_the_results": {"doubts": ["The slab is bonded otherwise in the state “N in the top atomic layer” than in “N in the ninth atomic layer” (Si123–Si139 formed, and N11–Si27 parted), so the energy between them includes that rebuilding.", "The slab is bonded otherwise in the state “N in the second atomic layer” than in “N in the ninth atomic layer” (Si123–Si139 formed, and N23–Si38 parted), so the energy between them includes that rebuilding.", "The slab is bonded otherwise in the state “N in the third atomic layer (between the dimer rows)” than in “N in the ninth atomic layer” (Si123–Si139 formed, and Si23–N38 parted), so the energy between them includes that rebuilding.", "The slab is bonded otherwise in the state “N in the third atomic layer (under a dimer row)” than in “N in the ninth atomic layer” (Si123–Si139 formed, and Si23–N39 parted), so the energy between them includes that rebuilding.", "The slab is bonded otherwise in the state “N in the fourth atomic layer (between the dimer rows)” than in “N in the ninth atomic layer” (Si123–Si139 formed, and Si38–N58 parted), so the energy between them includes that rebuilding.", "The slab is bonded otherwise in the state “N in the fourth atomic layer (under a dimer row)” than in “N in the ninth atomic layer” (Si123–Si139 formed, and Si43–N59 parted), so the energy between them includes that rebuilding.", "The slab is bonded otherwise in the state “N in the sixth atomic layer” than in “N in the ninth atomic layer” (Si123–Si139 formed, and N87–Si103 parted), so the energy between them includes that rebuilding.", "In the state “N in the second atomic layer”, N23–Si38 has opened to 3.32 Å, so the dopant doesn't have all of that site's bonds.", "In the state “N in the third atomic layer (between the dimer rows)”, Si23–N38 has opened to 3.47 Å, so the dopant doesn't have all of that site's bonds.", "In the state “N in the sixth atomic layer”, N87–Si103 has opened to 3.27 Å, so the dopant doesn't have all of that site's bonds."]}, "run_times": ["a run of our DFT code that needed more memory, 17 runs (272 atoms): 522 to 1,988 s each on 16 vCPUs (AMD EPYC, AMD EPYC 9755, Intel Xeon).", "r²SCAN+rVV10 relaxation in our DFT code, with the learned potential PET-MAD choosing the steps, 17 runs (272 atoms): 358 to 2,306 s each on 32 vCPUs (AMD EPYC, AMD EPYC 9755, Intel Xeon).", "r²SCAN+rVV10 single point in our DFT code, with a search for lower electronic states, 18 runs (271 to 272 atoms): 279 to 990 s each on 16 vCPUs (AMD EPYC, AMD EPYC 9755, Intel Xeon, Intel Xeon 6975P-C).", "r²SCAN+rVV10 relaxation in our DFT code, with the learned potential PET-MAD choosing the steps (271 atoms): 332 s on 16 vCPUs (AMD EPYC).", "r²SCAN+rVV10 relaxation of a molecule in our DFT code, with the learned potential PET-MAD choosing the steps (2 atoms): 15 s on 8 vCPUs (AMD EPYC).", "r²SCAN+rVV10 single point of a molecule in our DFT code, with a search for lower electronic states (2 atoms): 18 s on 8 vCPUs (AMD EPYC).", "rev-vdW-DF2 single point in our DFT code, with a search for lower electronic states, 9 runs (271 to 272 atoms): 226 to 1,264 s each on 16 vCPUs (AMD EPYC, AMD EPYC 9755, Intel Xeon).", "RPBE single point in our DFT code, with a search for lower electronic states, 9 runs (271 to 272 atoms): 181 to 538 s each on 16 vCPUs (AMD EPYC, AMD EPYC 9755, Intel Xeon).", "HSE06-D3(BJ) single point in our DFT code, with a search for lower electronic states, 9 runs (271 to 272 atoms): 34 to 42 s each on one H100.", "rev-vdW-DF2 single point of a molecule in our DFT code, with a search for lower electronic states (2 atoms): 9 s on 8 vCPUs (AMD EPYC).", "RPBE single point of a molecule in our DFT code, with a search for lower electronic states (2 atoms): 6 s on 8 vCPUs (AMD EPYC).", "HSE06-D3(BJ) single point of a molecule in our DFT code, with a search for lower electronic states (2 atoms): 9 s on 8 vCPUs (AMD EPYC).", "ωB97M-V single point of a molecule in our DFT code, with a search for lower electronic states (2 atoms): 22 s on 8 vCPUs (AMD EPYC)."]}